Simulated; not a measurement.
{"formula": "Nb7B4C4", "space_group": "Immm", "property": "vacancy", "of": {"defect": "B vacancy", "site": ["B", "4i", 0, 0, 0.4717], "charge": 0}, "method": {"name": "r²SCAN supercell, relaxed in a fixed cell", "program": "dft", "known_error": "In 25 pure metals the vacancy's energy was 0.3 eV from the measured one on average and up to 1.1 eV off; no alloy or metallic compound was checked, and of magnetic compounds only two oxides, whose O vacancies were 0.3 and 0.9 eV too high."}, "notes": ["It is in a supercell of 135 atoms that repeats every 9.4 Å.", "In the compound the chemical potential of B is at most its element's, and wherever it is lower, the vacancy costs less by as much.", "An element's sites are numbered in the order in which the structure lists them."], "values": {"formation_energy_with_its_atom_put_in_its_element_eV": 1.96, "the_same_with_no_atom_moved_eV": 2.1, "element_as": "α-rhombohedral B (space group R-3m)", "change_of_net_moment_muB": 0.0}, "structure": {"cell": {"a": 3.148, "b": 3.225, "c": 32.293}, "sites": [["Nb", "2a", 0, 0, 0], ["Nb", "4j", 0.5, 0, 0.0816], ["Nb", "4j", 0.5, 0, 0.2142], ["Nb", "4j", 0.5, 0, 0.3527], ["B", "4i", 0, 0, 0.4717], ["B", "4j", 0.5, 0, 0.4424], ["C", "4j", 0.5, 0, 0.1473], ["C", "4j", 0.5, 0, 0.2848]], "relaxed_in": "r²SCAN", "starting_structure": "a measured one from the Crystallography Open Database"}, "ground_state": {"method": "r²SCAN", "program": "dft", "energy_above_hull_meV_per_atom": 0, "magnetic_order": "none"}, "notes_on_the_results": {"notes": ["Of the sites that DFT relaxed, the cheapest is B1.", "Relaxing moves the nearest atoms: 3 B by 0.05 Å outwards on average.", "A learned potential (PET-OMat) gave DFT its first guesses, and found no other low minimum by pushing the atoms around this vacancy. Also relaxed: B2, 0.36 eV higher (its largest move is Nb's 0.05 Å). That comparison is only on the relaxation's coarser k-points."]}, "run_times": {"this_property": ["Choice of a supercell: 1 s on 16 vCPUs (Intel Xeon).", "The learned potential PET-OMat, relaxations of a supercell with a vacancy (134 atoms, 2 defect positions): 71 s on 16 vCPUs (Intel Xeon).", "r²SCAN relaxation in a fixed cell, 3 runs (15 k-points): from 72 s (134 atoms, 5 steps) to 93 s (135 atoms, 4 steps) on 16 vCPUs (AMD EPYC), summing to 4.2 min.", "r²SCAN single point, 8 runs: from 54 s (15 atoms, 1,080 k-points) to 4.6 min (134 atoms, 120 k-points) on 16 vCPUs (AMD EPYC), summing to 15 min.", "r²SCAN single point (15 atoms, 135 k-points): 25 s on 4 vCPUs (AMD EPYC).", "Together these used 5.4 vCPU-hours.", "Its runs, timed or not, include those on the perfect crystal, but not any shared ones behind its element's energy."]}}